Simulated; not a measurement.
{"formula": "WFe2", "space_group": "P6_3/mmc", "property": "Raman spectrum", "method": {"name": "harmonic modes at Γ, from force constants by displacements in r²SCAN", "program": "The DFT code, with our own scripts for the modes and their symmetries", "known_error": "In our tests on 8 metals, half of 23 measured Raman lines were met within 2.1%, but three were 13 to 15% off."}, "notes": ["The lines' areas aren't calculated.", "Scattering by magnons is left out.", "The k-points can move a metal's low modes far: in our tests a denser mesh raised one by half in one metal, and made a large imaginary one real in another.", "The values leave out spin–orbit coupling.", "The remaining notes are on the crystal's structure and ground state.", "r²SCAN puts the magnetic metals Cr, Fe and Co too low in energy beside many of their compounds, so one that has been made can seem unstable, most of all where that element is among its competing phases.", "r²SCAN can give a metal moments that are too large, or that the real one lacks, and can choose the wrong order."], "caution": "Some of these results are doubtful; see the notes after them.", "values": {"lines_allowed_by_symmetry": 7, "strongest_line_cm-1": null, "strongest_line_percent_of_area": null, "strongest_line_efficiency_1e-9_per_cm_per_sr": null, "total_efficiency_1e-9_per_cm_per_sr": null, "lines": [{"frequency_cm-1": 128, "symmetry": "E2g", "kinetic_energy_and_motion": "W 81%, Fe 19%"}, {"frequency_cm-1": 132, "symmetry": "A1g", "kinetic_energy_and_motion": "W 100%"}, {"frequency_cm-1": 141, "symmetry": "E1g", "kinetic_energy_and_motion": "W 99%"}, {"frequency_cm-1": 176, "symmetry": "E2g", "kinetic_energy_and_motion": "Fe 81%, W 19%"}, {"frequency_cm-1": 229, "symmetry": "E1g", "kinetic_energy_and_motion": "Fe 99%"}, {"frequency_cm-1": 322, "symmetry": "E2g", "kinetic_energy_and_motion": "Fe 99%"}, {"frequency_cm-1": 414, "symmetry": "A1g", "kinetic_energy_and_motion": "Fe 100%"}], "optical_modes_by_where_symmetry_allows_them": {"Raman": "2A1g + 2E1g + 3E2g", "infrared": "2A2u + 3E1u", "neither Raman nor infrared": "A2g + 2B1g + B1u + 3B2u + 3E2u"}}, "structure": {"cell": {"a": 4.785, "c": 7.806}, "sites": [["W", "4f", "1/3", "2/3", 0.06], ["Fe", "2a", 0, 0, 0], ["Fe", "6h", 0.8301, 0.6602, 0.25]], "relaxed_in": "r²SCAN", "starting_structure": "a calculated one from the Materials Project"}, "ground_state": {"method": "r²SCAN", "program": "dft", "energy_above_hull_meV_per_atom": 133, "magnetic_order": "ferromagnetic"}, "notes_on_the_results": {"notes": ["In r²SCAN the crystal has no gap, so any laser would be in resonance.", "A separate calculation of its harmonic spectrum, by frozen waves, found no imaginary mode at its own wavevectors."]}, "run_times": {"this_property": ["r²SCAN finite-difference Γ-point phonons with their ground state (12 atoms, 847 k-points, spin-polarised): 19 min on 16 vCPUs (Intel Xeon)."]}}